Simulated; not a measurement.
{"capacitor": "A film of tetragonal (P4mm) PbTiO₃ (001), 11 cation planes thick, ending in TiO₂, at the polar bulk's lattice, between Ru(0001) electrodes", "model": "It's a periodic stack at 0 K, which starts as one domain with abrupt, coherent interfaces, though the search may move their outermost anions. One slab of the electrode joins the film's top to the next image's bottom, which shorts the capacitor. The cell's area is 75.2 Å², each plane has 5 of the film's cations, and the electrodes are strained onto it. All but three planes at each face of the film move sideways as one, so in its middle the octahedra can't tilt, nor the film polarise in its plane.", "method": "Plane-wave PAW DFT in VASP 6.6.1 at 520 eV, with 3 irreducible k-points, Gaussian smearing of 0.15 eV and no spin. For each face the learned potential PET-MAD proposed structures, from a basin-hopping search of the registry and the outermost atoms' places, at one orientation of the electrode. Where it found several low ones, they were ranked by three DFT steps each, in a film of 9 cation planes whose middle was held as in the bulk. The whole stack's atoms and its third cell vector were then relaxed in r²SCAN+rVV10, with PET-MAD proposing the steps. Every other method is a single point on that structure. A barrier is the distance from the Fermi level to the film's band edge, extrapolated to its outermost cations along the straight line of the electrostatic potential at its middle's atoms, whose slope is the field. In a polar (001) fluorite that line is fitted with a tail from each face, which falls to 31% a plane, so its field is the one that the middle would have without the faces' distortions. r²SCAN+rVV10's edges are those of a crystal that repeats the film's middle, on a Γ-centred mesh and without spin–orbit coupling. Each other method's edges are those, moved by its difference from r²SCAN+rVV10 in the bulk. r²SCAN+rVV10, PBEsol, LDA and RPBE, whose gaps are too small, are each self-consistent in the whole stack, as is TASK, whose gap is wider. The values with HSE06's edges keep r²SCAN+rVV10's potential and Fermi level in the stack. HSE06's shift of the bulk's edges is calculated with the PAW file Pb_d, and everything else with Pb_d_GW. The polarisation is the Berry phase of the crystal that repeats the middle, and the displacement field adds the electrons' response to the film's field, by PBEsol's optical permittivity. A layer's offset is null where it lacks a fifth or more of the bulk's anions. A contact is a pair within 1.2 times the sum of its covalent radii, and isn't a bond where anions lie between two metals.", "known_errors": "These ideal interfaces miss our marks against measured ones, which are rough, oxidised and full of defects. Our 52 barriers with HSE06's edges are a mean of 0.6 eV (28%) off, counting three that we couldn't calculate as wholly wrong, and their changes between electrodes 0.47 eV (94%), with 71% of signs right. In GaN the Fermi level always came out too near the valence band, by up to 1.2 eV. In our own tests, HSE06 in the whole stack differed from its edges alone by a mean of 0.15 eV, and by up to 0.7 (25%). An electrode twice as thick moved two stacks' barriers by up to 0.07 eV (3%), and Quantum ESPRESSO matched VASP's PBEsol barriers to a mean of 0.01 eV (under 1%). The barriers' changes on switching also miss our mark. Eight are a mean of 0.7 eV (130%) from measured ones, which is worse than guessing no change. SrRuO₃'s screening length on BaTiO₃ is 2.1 and 3.4 times two measured ones. An electrode twice as thick moved two stacks' changes by 0.05 eV (14 and 10%). Faces of nearly the same energy can have very different barriers, and the search can miss a lower one. Between HfO₂, Hf₀.₅Zr₀.₅O₂ and ZrO₂ on one electrode, beyond the usual shift between those films, 30% of the barriers differed by over 0.25 eV (14% of their mean), and the worst by 2.5 eV, which can reverse the change on switching. So such a difference may come from the face that was found, and not from the film or electrode.", "numerical_checks": "The relaxation took 8 DFT points, and left a largest force of 0.022 eV/Å. A single point with spin ended with no moment over 0.05 µB. A finer k-mesh moves PBEsol's barriers by up to 0.010 eV (0.6% of its gap), and the voltage across the film from -0.130 to -0.121 V (by 7%).", "doubts": ["Some of these results are doubtful; see the notes after them."], "the_film's_bulk": {"lattice": "stress-free", "atoms_in_its_cell": 5, "that_cell's_r²SCAN+rVV10_edges_A": [3.879, 3.879, 4.179], "angles_deg": [90.0, 90.0, 90.0], "gaps_eV": {"r²SCAN+rVV10": 2.04, "PBEsol": 1.7, "LDA": 1.64, "RPBE": 1.78, "TASK": 2.55, "HSE06": 2.94}, "the_polar_phase's_r²SCAN+rVV10_polarisation_across_the_film_uC_per_cm2": 91.8, "its_PBEsol_optical_permittivity": 6.77}, "the_electrodes": {"crystal": "hcp Ru", "face": "Ru(0001)", "r²SCAN+rVV10_bulk_a_b_c_A": [2.699, 2.699, 4.255], "principal_strains_to_fit_the_film_percent": [1.6, -2.2], "atomic_planes": 6, "atoms_in_its_first_plane": {"Ru": 12}}, "on_switching": {"about": "The downward state is the upward one inverted. Each polarity has its own lowest interfaces, so these include any change in their bonding or registry, which a real electrode may not follow. The effective screening length is ε₀ times the barrier's change over the displacement field's, and is negative where that bonding outweighs the imperfect screening.", "either_electrode": {"electron_barrier_with_the_polarisation_pointing_away_less_towards_it_eV": {"r²SCAN+rVV10": 0.18, "PBEsol": 0.13, "LDA": 0.12, "RPBE": 0.15, "TASK": 0.25, "the_methods_agree_in_sign": "yes", "PBEsol_on_a_finer_k-mesh": 0.12}, "r²SCAN+rVV10_effective_screening_length_A": 0.009}}, "polarised_upwards": {"outcome": "It stays polar, with 97% of the bulk's polarisation across its middle.", "between_the_outermost_cation_planes_A": 20.84, "barriers_at_the_bottom_and_top_eV": {"HSE06's edges on r²SCAN+rVV10's line-up": {"for_electrons": [0.77, 0.59], "for_holes": [2.16, 2.34]}, "r²SCAN+rVV10": {"for_electrons": [0.25, 0.07], "for_holes": [1.78, 1.97]}, "PBEsol": {"for_electrons": [0.15, 0.02], "for_holes": [1.54, 1.67]}, "LDA": {"for_electrons": [0.13, 0.01], "for_holes": [1.5, 1.62]}, "RPBE": {"for_electrons": [0.18, 0.03], "for_holes": [1.59, 1.74]}, "TASK": {"for_electrons": [0.36, 0.11], "for_holes": [2.19, 2.44]}, "PBEsol_on_a_finer_k-mesh": {"for_electrons": [0.15, 0.03], "for_holes": [1.54, 1.66]}}, "upward_field_in_the_film_MV_per_cm": {"r²SCAN+rVV10": -0.9, "PBEsol": -0.6, "LDA": -0.6, "RPBE": -0.7, "TASK": -1.2}, "r²SCAN+rVV10_in_the_middle": {"upward_polarisation_of_its_structure_at_no_field_uC_per_cm2": 88.7, "upward_displacement_field_uC_per_cm2": 88.2, "strain_across_the_film_percent": -0.5}, "r²SCAN+rVV10_cation_planes_from_the_bottom": {"height_A": [0.0, 2.25, 4.18, 6.4, 8.34, 10.56, 12.5, 14.72, 16.66, 18.87, 20.84], "cations'_offset_above_their_layer's_anions_A": [0.48, 0.47, 0.33, 0.45, 0.33, 0.45, 0.33, 0.45, 0.33, 0.42, 0.28], "that_offset_in_the_bulk_A": [0.34, 0.47, 0.34, 0.47, 0.34, 0.47, 0.34, 0.47, 0.34, 0.47, 0.34], "states_at_the_Fermi_level_per_eV_and_cation": [0.074, 0.0038, 0.0045, 0.00016, 0.0058, 7.9e-05, 0.013, 0.00062, 0.049, 0.018, 0.28], "cations'_mean_Bader_charge_e": [2.17, 1.41, 2.28, 1.43, 2.28, 1.43, 2.28, 1.43, 2.28, 1.4, 1.99]}, "r²SCAN+rVV10_interfaces": {"bottom": {"outermost_cations_to_the_electrode's_first_plane_A": 2.54, "that_plane's_buckling_A": 0.25, "outermost_non-metals'_heights_beyond_those_cations_A": {"O": [0.34, 0.34, 0.35, 0.37, 0.38, 0.4, 0.44, 0.46, 0.74, 1.0]}, "contacts_from_the_film_to_the_electrode": [{"pair": "O–Ru", "per_nm2": 16.0, "shortest_and_mean_A": [2.05, 2.16]}, {"pair": "Ti–Ru", "per_nm2": 26.6, "shortest_and_mean_A": [2.77, 3.15]}], "Bader_charge_of_the_electrode's_nearer_half_e_per_nm2": 3.04, "outermost_non-metals'_mean_Bader_charges_e": {"O": -1.14}, "search": "PET-MAD relaxed 192 structures, and DFT tried 4. In J/m² over the chosen one they had 0.00, 0.02, 0.02, 0.17 in r²SCAN+rVV10, roughly, and 0.00, 0.03, 0.03, 0.25 on PET-MAD."}, "top": {"outermost_cations_to_the_electrode's_first_plane_A": 2.2, "that_plane's_buckling_A": 0.28, "outermost_non-metals'_heights_beyond_those_cations_A": {"O": [-0.67, -0.61, -0.59, -0.35, -0.13, -0.12, -0.09, -0.09, -0.08, -0.07]}, "contacts_from_the_film_to_the_electrode": [{"pair": "O–Ru", "per_nm2": 8.0, "shortest_and_mean_A": [2.16, 2.24]}, {"pair": "Ti–Ru", "per_nm2": 29.2, "shortest_and_mean_A": [2.4, 2.99]}], "Bader_charge_of_the_electrode's_nearer_half_e_per_nm2": -0.38, "outermost_non-metals'_mean_Bader_charges_e": {"O": -1.22}, "search": "PET-MAD relaxed 192 structures, and DFT tried 3. In J/m² over the chosen one they had 0.01, 0.00, 0.05 in r²SCAN+rVV10, roughly, and -0.02, 0.00, 0.03 on PET-MAD."}}, "r²SCAN+rVV10_structure": {"formula": "Ti30O85Pb25Ru72", "cell_A": [[3.879, 3.879, 0.0], [-7.757, 11.636, 0.0], [-3.583, 3.692, 36.112]], "only_these_atoms_are_printed": "those from 0.7 Å inside the outermost cations' planes to 3.7 Å outside", "atoms_x_y_z_A": "Ru -2.31 12.94 -2.69; Ru -1.81 10.39 -2.65; Ru -3.71 8.44 -2.62; Ru -4.33 10.94 -2.62; Ru -3.12 5.89 -2.53; Ru -4.82 13.56 -2.53; Ru -6.84 11.68 -2.49; Ru -1.16 7.76 -2.49; Ru -0.36 5.25 -2.46; Ru 1.49 7.24 -2.45; Ru 2.15 4.43 -2.45; Ru 0.16 2.59 -2.44; O -4.83 9.31 -1.00; O -2.46 10.77 -0.74; O -4.17 13.31 -0.46; O -3.60 6.15 -0.44; O -1.48 7.67 -0.40; O 0.00 5.41 -0.38; O 2.20 3.99 -0.37; O -2.32 3.80 -0.35; O -6.41 11.77 -0.34; O -0.06 2.41 -0.34; Ti -6.28 9.97 -0.07; Ti -1.44 9.49 0.00; Ti 1.76 2.10 0.02; Ti 1.93 5.85 0.02; Ti -1.80 5.69 0.03; O -1.96 3.90 20.17; O 0.00 2.12 20.23; O -0.03 9.56 20.25; O -0.01 5.82 20.49; O -6.11 11.62 20.71; O -1.65 11.69 20.73; O -2.23 7.73 20.75; O 2.22 3.95 20.75; O -3.97 13.26 20.76; O -3.83 10.04 20.77; Ti -5.90 9.71 20.80; Ti 1.83 2.02 20.84; Ti 1.96 5.95 20.85; Ti -2.00 5.72 20.86; Ti -1.88 9.68 20.86; Ru -6.14 11.19 22.89; Ru -3.65 10.29 22.91; Ru -4.16 13.01 22.92; Ru -5.46 8.30 22.92; Ru 2.82 3.94 22.97; Ru -2.83 7.76 23.00; Ru 0.24 4.56 23.11; Ru 0.93 2.02 23.14; Ru -0.28 7.14 23.14; Ru -0.95 9.68 23.15; Ru -1.62 2.66 23.17; Ru -2.29 5.16 23.18"}}, "notes_on_the_results": {"doubts": ["In this stack, in r²SCAN+rVV10 a band edge at a face is within 0.3 eV of the Fermi level or past it, so carriers may spill into the film and screen it more than they would with the true gap.", "In this stack, the top face's electron barrier hardly rises from PBEsol to r²SCAN+rVV10, though the gap does, so electrons in the film probably pin it, and its value with HSE06's edges may be too high."]}, "run_times": ["r²SCAN+rVV10 relaxation of the film's bulk crystal in VASP (5 atoms): 538 s on 32 vCPUs (AMD EPYC).", "r²SCAN+rVV10, PBEsol, LDA, RPBE, TASK band edges of the film's bulk crystal in VASP (5 atoms): 48 s on 32 vCPUs (AMD EPYC).", "r²SCAN+rVV10, HSE06 band edges of the film's bulk crystal in VASP (5 atoms): 689 s on 32 vCPUs (AMD EPYC).", "r²SCAN+rVV10 Berry phases and PBEsol optical permittivity of the film's bulk crystal in VASP (5 atoms): 880 s on 32 vCPUs (AMD EPYC).", "r²SCAN+rVV10 relaxation of an electrode's bulk crystal in VASP (2 atoms): 217 s on 16 vCPUs (AMD EPYC).", "search for an interface's structure with the learned potential PET-MAD, 2 runs (162 atoms): 749 to 880 s each on 32 vCPUs (AMD EPYC, Intel Xeon).", "first relaxation of a capacitor with the learned potential PET-MAD, 7 runs (187 to 212 atoms): 18 to 41 s each on 8 vCPUs (AMD EPYC).", "r²SCAN+rVV10 relaxation of a capacitor in VASP, with steps from PET-MAD, 8 runs (187 to 212 atoms): 6,308 to 18,444 s each on 32 vCPUs (AMD EPYC, Intel Xeon).", "r²SCAN+rVV10 single point of a capacitor in VASP, with Bader charges by critic2 (212 atoms): 3,953 s on 32 vCPUs (AMD EPYC).", "PBEsol, LDA, RPBE single points of a capacitor in VASP (212 atoms): 3,797 s on 32 vCPUs (Intel Xeon).", "PBEsol single point of a capacitor in VASP (212 atoms): 2,889 s on 32 vCPUs (AMD EPYC).", "r²SCAN+rVV10 single point of a capacitor with spin in VASP (212 atoms): 9,094 s on 32 vCPUs (AMD EPYC).", "TASK single point of a capacitor in VASP (212 atoms): 4,919 s on 32 vCPUs (AMD EPYC).", "r²SCAN+rVV10 band edges and Berry phase of a crystal that repeats the film's middle in VASP (5 atoms): 112 s on 32 vCPUs (Intel Xeon)."]}